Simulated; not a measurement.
{"material": "amorphous Sb₁₉Ge₁₂Te₆₉", "family": "selector and phase-change alloys", "design": {"base": "Te", "second": "Sb", "second_percent": 19, "third": "Ge", "third_percent": 12, "fourth": null, "fourth_percent": 0}, "nominal_atomic_percent": {"Ge": 12.0, "Sb": 19.0, "Te": 69.0}, "method": "One cell of this glass, which learned potentials quenched from the melt and DFT then relaxed. One cell's values scatter about the glass's. The melts were cooled under a load, which was chosen to bring six trial glasses near their measured densities. So fast a quench leaves more disorder than a real glass has, and the composition may really crystallise or unmix. The cells were relaxed in r²SCAN+rVV10 at one k-point, without spin, first by VASP and then more tightly by our DFT code, which moved this cell's atoms by up to 0.12 Å. The density, the neighbours, the spectrum and HSE06's levels are our DFT code's, of the cells as it left them. The moduli, the formation energy and any dielectric constant are VASP's, of the cells as VASP had left them. A cell counts as relaxed if no force is over 0.15 eV/Å. A learned potential proposes how the ions follow a strain or a field, and directions in which it slides are pinned. That can leave one cell's modulus a fifth too high. The moduli are Voigt's averages, an upper bound. Neighbours are counted within 0.4 Å of the sum of their covalent radii but not across four-membered rings, and their means are over the atoms. The mean bond length averages each kind of bond's median. The formation energy is from the elements' crystals and molecules, whose runs had their own cutoff and k-meshes, with no correction. The electrons' responses are plain r²SCAN's. The spectrum is our DFT code's, of independent electrons on a 2×2×2 mesh, with the empty bands raised by HSE06's shift. Tauc's line is fitted where α is 100,000 to 400,000 per cm. The index is at 1550 nm, from that spectrum alone. The index leaves out the defects' absorption, below the Tauc gap or under 0.25 eV in r²SCAN. A nearly gapless cell's index can be a fifth from the others'. In plain r²SCAN this cell's gap is 0.32 eV at Γ, but 0.10 eV on the spectrum's mesh, so a gap at Γ overstates its band gap.", "check_against_measurements": {"summary": "Against measurements on chalcogenide films and glasses, this method's mean error, and its root-mean-square error in a change, were: density 3% low and 4% (32 cases, and 1 with no value); Young's modulus 14% low and 20% (32 cases); index 7% high and 11% (18 cases); dielectric constant κ 4% high and 24% (8 cases, and 2 with no value); Tauc gap 22% low and 29% (27 cases). Over amorphous materials of all sorts, they were 1% high and 2% for 50 bond lengths, and 1% high and 13% for 53 coordination numbers. Between like materials the Tauc gap did no better than predicting no change. There were too few cases to judge dielectric constant κ. No formation energy or thermal conductivity was compared. The check didn't have our DFT code's relaxation, spectra and levels, so the errors with those are untested.", "properties": {"density": {"bar": "met", "least_change_taken_as_resolved": "10%"}, "Young's modulus": {"bar": "missed, with an error in a change of 20%, against a bar of 13% and 44% for predicting no change", "least_change_taken_as_resolved": "22%"}, "refractive index": {"bar": "missed, with an error in a change of 11%, against a bar of 3.5% and 22% for predicting no change", "least_change_taken_as_resolved": "13%"}, "mean bond length": {"bar": "missed, with an error in a change of 2.7% among films, against a bar of 2% and 22% for predicting no change", "least_change_taken_as_resolved": "4%"}, "mean coordination number": {"bar": "missed, with an error in a change of 13% (15% among films), against a bar of 10% and 69% for predicting no change", "least_change_taken_as_resolved": "17%"}}, "failed": {"Tauc gap, between like materials": "an error in a change of 29%, against a bar of 9% and 24% for predicting no change"}}, "atoms_in_the_cell": {"Ge": 12, "Sb": 18, "Te": 67}, "density_g_per_cm3": 5.793, "youngs_modulus_gpa": null, "mean_coordination": 2.619, "mean_bond_length_angstrom": 2.807, "formation_energy_ev_per_atom": 0.027, "refractive_index": 4.818, "tauc_gap_ev": 0.576, "bulk_modulus_gpa": null, "shear_modulus_gpa": null, "hse06_gap_between_levels_at_gamma_ev": 0.465, "failures": ["It gave no response to a field. As VASP had left it, its gap in r²SCAN is under 0.25 eV, which is too narrow for a finite field."], "structure_from_the_learned_potential": {"cubic_cell_side_angstrom": 14.806, "positions_angstrom": {"Ge": [[0.08, 11.543, 3.26], [3.036, 5.893, 8.72], [11.837, 6.539, 7.461], [8.941, 12.226, 0.701], [9.619, 13.176, 5.76], [11.201, 4.342, 14.571], [5.174, 12.097, 1.926], [12.439, 4.857, 3.106], [7.845, 5.022, 2.07], [0.98, 14.495, 4.251], [13.079, 14.544, 6.684], [9.71, 14.519, 9.136]], "Sb": [[9.847, 0.718, 13.064], [4.776, 10.487, 10.843], [4.422, 6.999, 2.576], [9.266, 8.981, 13.835], [3.994, 6.338, 12.655], [5.969, 12.554, 7.288], [13.632, 7.646, 10.483], [2.386, 2.526, 6.862], [10.085, 1.47, 2.598], [5.718, 14.788, 10.746], [10.96, 3.979, 10.536], [13.207, 0.014, 10.676], [7.576, 4.62, 12.712], [2.906, 2.386, 11.463], [13.034, 8.063, 0.505], [2.214, 13.636, 8.699], [0.877, 4.614, 0.762], [12.486, 10.011, 6.085]], "Te": [[4.243, 9.525, 13.976], [4.616, 3.622, 8.545], [11.768, 1.463, 8.327], [2.262, 6.987, 0.133], [6.732, 14.526, 13.467], [1.842, 5.033, 11.211], [4.85, 7.644, 6.952], [10.759, 12.289, 7.863], [4.674, 0.199, 7.774], [3.782, 10.78, 8.135], [8.257, 2.16, 10.482], [6.907, 6.569, 14.771], [14.563, 1.706, 5.265], [14.741, 13.813, 1.98], [0.79, 8.496, 8.557], [0.978, 1.504, 9.138], [9.566, 9.879, 1.687], [8.0, 11.498, 13.212], [7.27, 12.567, 9.876], [6.995, 6.852, 3.982], [14.315, 7.864, 6.144], [7.969, 0.135, 6.644], [12.294, 2.235, 12.65], [10.944, 13.275, 11.387], [12.01, 4.271, 5.572], [8.626, 3.172, 7.742], [8.717, 2.785, 0.234], [7.324, 13.603, 2.232], [5.563, 3.251, 2.079], [10.496, 8.087, 5.332], [9.29, 3.516, 4.671], [10.969, 13.923, 0.494], [0.605, 12.296, 5.72], [6.195, 6.116, 10.428], [0.002, 13.826, 13.052], [9.367, 5.746, 8.547], [4.759, 3.6, 13.443], [8.465, 9.363, 6.673], [13.439, 4.989, 9.407], [7.098, 8.732, 10.532], [11.449, 8.773, 9.192], [3.541, 0.149, 3.968], [1.891, 10.061, 2.12], [11.961, 9.588, 13.123], [14.683, 6.159, 2.973], [3.147, 8.334, 4.779], [1.303, 5.068, 6.832], [11.577, 14.153, 4.375], [5.901, 9.633, 1.47], [10.219, 5.975, 12.418], [10.587, 6.224, 1.843], [3.299, 4.331, 3.267], [14.131, 12.352, 9.19], [5.893, 5.208, 6.126], [12.635, 2.554, 1.828], [8.126, 11.278, 4.667], [0.114, 11.299, 11.632], [6.75, 1.963, 4.295], [2.593, 8.743, 11.365], [3.521, 12.666, 14.746], [1.212, 1.752, 13.722], [13.678, 5.697, 13.755], [4.165, 0.579, 14.47], [12.642, 10.292, 3.215], [3.21, 13.402, 11.352], [4.028, 12.254, 4.283], [0.062, 10.229, 0.024]]}}, "structure_relaxed_by_dft": {"cubic_cell_side_angstrom": 14.931, "positions_angstrom": {"Ge": [[0.039, 11.643, 3.519], [3.089, 5.906, 8.786], [12.019, 6.474, 7.551], [9.076, 12.297, 0.519], [9.628, 13.348, 5.575], [11.347, 4.445, 14.638], [5.342, 12.154, 2.045], [12.507, 5.009, 3.058], [7.862, 5.231, 1.891], [0.964, 14.77, 4.273], [12.777, 14.659, 6.72], [9.596, 14.683, 9.102]], "Sb": [[9.911, 0.739, 13.134], [4.857, 10.548, 11.014], [4.433, 7.217, 2.884], [9.123, 8.975, 13.666], [4.09, 6.041, 12.69], [6.135, 12.649, 7.248], [13.672, 7.597, 10.76], [2.367, 2.487, 6.755], [10.172, 1.623, 2.484], [5.683, 0.017, 10.726], [11.12, 4.049, 10.647], [13.343, 14.772, 10.835], [7.691, 4.759, 12.699], [2.806, 2.142, 11.137], [13.327, 8.142, 0.822], [2.32, 13.371, 8.834], [1.149, 4.718, 1.126], [12.677, 9.989, 6.495]], "Te": [[4.244, 9.6, 14.296], [4.697, 3.634, 8.58], [11.426, 1.756, 8.076], [2.384, 7.075, 0.084], [6.718, 14.802, 13.446], [1.872, 4.866, 11.257], [5.049, 7.56, 7.098], [10.962, 12.642, 7.706], [4.539, 14.894, 7.73], [3.885, 10.808, 8.302], [8.222, 2.19, 10.473], [6.909, 6.776, 14.631], [14.786, 1.974, 5.152], [14.843, 13.812, 2.092], [0.851, 8.411, 8.984], [0.953, 1.373, 8.992], [9.871, 9.933, 1.355], [7.858, 11.506, 13.3], [7.326, 12.75, 9.919], [7.037, 6.839, 3.999], [14.566, 7.931, 6.476], [7.831, 0.098, 6.436], [12.288, 2.234, 12.779], [10.877, 13.49, 11.323], [12.046, 4.316, 5.469], [8.744, 3.154, 7.83], [8.865, 2.964, 0.114], [7.525, 13.649, 2.125], [5.476, 3.498, 1.934], [10.653, 8.169, 5.519], [9.28, 3.555, 4.498], [11.083, 13.981, 0.293], [0.508, 12.689, 5.889], [6.225, 6.175, 10.426], [14.87, 14.141, 13.153], [9.494, 5.732, 8.553], [5.111, 3.427, 13.207], [8.602, 9.606, 6.683], [13.583, 4.944, 9.523], [7.189, 8.786, 10.656], [11.544, 8.724, 9.318], [3.551, 0.291, 3.887], [1.949, 10.148, 2.535], [12.002, 10.155, 13.787], [14.804, 6.352, 3.086], [3.214, 8.435, 5.118], [1.442, 5.087, 6.779], [11.63, 14.382, 4.268], [6.015, 9.663, 1.662], [10.577, 6.125, 12.491], [10.664, 6.366, 1.744], [3.36, 4.478, 3.5], [14.132, 12.173, 9.616], [5.892, 5.05, 6.264], [12.744, 2.681, 1.807], [8.28, 11.321, 4.524], [14.289, 10.638, 11.913], [6.724, 2.085, 4.054], [2.659, 8.91, 11.749], [3.624, 12.763, 0.184], [0.89, 1.802, 13.225], [14.072, 5.841, 14.126], [4.571, 0.424, 0.184], [12.78, 10.312, 3.567], [3.23, 13.557, 11.494], [4.21, 12.593, 4.389], [0.296, 10.278, 0.324]]}}, "structure_as_vasp_had_left_it": {"cubic_cell_side_angstrom": 14.932, "positions_angstrom": {"Ge": [[0.036, 11.649, 3.499], [3.058, 5.923, 8.761], [12.023, 6.491, 7.556], [9.073, 12.292, 0.521], [9.643, 13.332, 5.611], [11.348, 4.436, 14.636], [5.341, 12.151, 2.055], [12.508, 4.991, 3.062], [7.885, 5.218, 1.918], [0.957, 14.762, 4.292], [12.872, 14.721, 6.678], [9.634, 14.683, 9.085]], "Sb": [[9.903, 0.771, 13.121], [4.867, 10.564, 10.984], [4.425, 7.189, 2.826], [9.122, 8.944, 13.681], [4.08, 6.068, 12.704], [6.118, 12.632, 7.243], [13.685, 7.633, 10.771], [2.387, 2.487, 6.795], [10.182, 1.589, 2.491], [5.685, 14.924, 10.725], [11.116, 4.05, 10.623], [13.348, 14.801, 10.842], [7.694, 4.742, 12.698], [2.859, 2.175, 11.188], [13.317, 8.129, 0.815], [2.296, 13.413, 8.838], [1.128, 4.712, 1.078], [12.685, 10.01, 6.497]], "Te": [[4.227, 9.631, 14.271], [4.67, 3.633, 8.544], [11.472, 1.731, 8.113], [2.396, 7.097, 0.122], [6.744, 14.75, 13.45], [1.864, 4.871, 11.275], [4.976, 7.567, 7.067], [10.99, 12.634, 7.733], [4.56, 14.914, 7.751], [3.864, 10.817, 8.278], [8.209, 2.199, 10.456], [6.906, 6.766, 14.649], [14.716, 1.921, 5.209], [14.838, 13.834, 2.093], [0.871, 8.421, 8.985], [0.964, 1.377, 9.037], [9.876, 9.93, 1.367], [7.851, 11.481, 13.305], [7.321, 12.712, 9.916], [7.045, 6.862, 4.006], [14.559, 7.924, 6.475], [7.846, 0.095, 6.468], [12.305, 2.255, 12.771], [10.885, 13.498, 11.336], [12.055, 4.322, 5.485], [8.723, 3.166, 7.813], [8.839, 2.956, 0.124], [7.534, 13.637, 2.15], [5.498, 3.477, 1.946], [10.667, 8.177, 5.51], [9.293, 3.544, 4.514], [11.067, 14.003, 0.288], [0.518, 12.654, 5.887], [6.205, 6.18, 10.436], [14.893, 14.144, 13.158], [9.481, 5.737, 8.551], [5.079, 3.431, 13.237], [8.599, 9.572, 6.701], [13.591, 4.967, 9.539], [7.203, 8.779, 10.638], [11.555, 8.751, 9.315], [3.549, 0.302, 3.91], [1.952, 10.168, 2.496], [11.996, 10.147, 13.78], [14.802, 6.339, 3.069], [3.168, 8.445, 5.033], [1.414, 5.079, 6.757], [11.627, 14.367, 4.266], [6.005, 9.655, 1.633], [10.537, 6.119, 12.482], [10.667, 6.366, 1.757], [3.354, 4.454, 3.482], [14.148, 12.203, 9.597], [5.897, 5.086, 6.214], [12.749, 2.671, 1.791], [8.278, 11.311, 4.548], [14.304, 10.673, 11.906], [6.738, 2.064, 4.085], [2.668, 8.888, 11.723], [3.616, 12.797, 0.205], [0.936, 1.797, 13.28], [14.041, 5.831, 14.101], [4.616, 0.44, 0.199], [12.781, 10.309, 3.554], [3.234, 13.529, 11.502], [4.189, 12.589, 4.397], [0.263, 10.29, 0.297]]}}, "notes_on_the_results": {"why_null": "Values of youngs_modulus_gpa, bulk_modulus_gpa and shear_modulus_gpa that aren't known to be sound are left out."}, "run_times": ["melt and quench on a learned NEP in LAMMPS, and an anneal on PET-MAD-S 1.6, 6 runs (97 to 103 atoms): 830 to 1,887 s each on 4 vCPUs (AMD EPYC).", "r²SCAN+rVV10 relaxation in our DFT code, 5 runs (97 to 103 atoms): 88 to 142 s each on 8 vCPUs (AMD EPYC, Intel Xeon).", "r²SCAN optical spectrum and HSE06 levels in our DFT code, 5 runs (97 to 103 atoms): 125 to 405 s each on 16 vCPUs (AMD EPYC, Intel Xeon)."]}